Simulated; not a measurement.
{"formula": "Ag2BAsS4", "space_group": "Pmn2_1", "property": "orbital make-up of the electronic states", "method": {"name": "r²SCAN, with Löwdin's projections of the states", "program": "our DFT code", "known_error": "In our tests on 61 crystals, our DFT code and VASP agreed within 0.05 eV on a centre and 1 point on a share nine times in ten, but another choice of orbitals often changes a share by 10 to 60% of itself, and typically moves a centre by 0.1 eV, or by 0.3 for an early metal's d and 0.7 for a metal's p."}, "notes": ["Our DFT code projects the states on free atoms' orbitals, made orthogonal by Löwdin's method, and our own script averages over energy, so counts and shares are approximate.", "A shell's centre is the mean energy of the middle 80% of its filled states, over all its element's atoms, and its marks are the means around their 10% and 90% points. Its count includes its share of the bonds, so a formally empty shell has one too.", "Energies are from the valence-band top, and states are counted down to −12 eV, or −17 for B 2p, As 4s, As 4p and S 3p. A shell may have gaps between its marks, so its centre is a mean and needn't be a level. Weight in a distant band can pull a mark far out, and the centre too.", "The shares of the highest filled and the lowest empty state are means over any states that are degenerate with them. Those within 0.3 eV can differ, since a flatter band nearby can outweigh that state.", "The rest of the states lies in shells that aren't named, such as most elements' outer s, or in no orbital, as between the atoms. Most metals' empty p shells aren't projected on, so their neighbours' counts and shares take in part of that weight.", "The remaining notes are on the crystal's structure and ground state.", "r²SCAN puts Cu's and Ag's filled d levels too high, so such a compound's gap is typically 0.6 to 1.1 eV too narrow, and can close."], "structure": {"cell": {"a": 8.198, "b": 6.496, "c": 5.89}, "sites": [["Ag", "4b", 0.2508, 0.1722, 0], ["B", "2a", 0, 0.6462, 0.0106], ["As", "2a", 0, 0.3116, 0.5242], ["S", "2a", 0, 0.3684, 0.1333], ["S", "2a", 0, 0.6351, 0.6691], ["S", "4b", 0.194, 0.7908, 0.0847]], "relaxed_in": "r²SCAN", "starting_structure": "a calculated one from the Alexandria database"}, "values": {"filled_shells": {"Ag 4d": {"electrons_per_atom": 9.8, "centre_eV": -3.31, "lower_mark_eV": -4.6, "upper_mark_eV": -1.5}, "B 2p": {"electrons_per_atom": 2.3, "centre_eV": null, "lower_mark_eV": null, "upper_mark_eV": -2.4}, "As 4s": {"electrons_per_atom": 1.8, "centre_eV": -10.75, "lower_mark_eV": -15.3, "upper_mark_eV": -2.8}, "As 4p": {"electrons_per_atom": 2.7, "centre_eV": null, "lower_mark_eV": null, "upper_mark_eV": -1.5}, "S 3p": {"electrons_per_atom": 4.5, "centre_eV": -3.52, "lower_mark_eV": -6.9, "upper_mark_eV": -0.6}}, "shares_within_0.3_eV_of_the_valence_band_top_percent": {"S 3p": 70, "Ag 4d": 21, "As 4p": 4, "As 4s": 1, "B 2p": 1, "the rest": 4}, "shares_within_0.3_eV_of_the_conduction_band_bottom_percent": {"As 4p": 42, "S 3p": 27, "B 2p": 4, "As 4s": 3, "Ag 4d": 3, "the rest": 21}, "shares_of_the_highest_filled_state_percent": {"S 3p": 74, "Ag 4d": 24, "the rest": 2}, "shares_of_the_lowest_empty_state_percent": {"As 4p": 47, "S 3p": 23, "B 2p": 4, "As 4s": 3, "Ag 4d": 2, "the rest": 22}}, "ground_state": {"method": "r²SCAN", "program": "our DFT code", "energy_above_hull_meV_per_atom": 91, "magnetic_order": "none"}, "notes_on_the_results": {"notes": ["Part of B 2p lies far down, among the s bands, which pull its lower mark down to −13.8 eV, and can pull its centre too, which comes out at −7.41 eV, so neither is given as a value.", "Part of As 4p lies far down, among the s bands, which pull its lower mark down to −11.6 eV, and can pull its centre too, which comes out at −4.88 eV, so neither is given as a value."]}, "run_times": {"this_property": ["Our DFT code, r²SCAN single point with density of states (16 atoms, 60 k-points, 630-point k-mesh for the density of states): 48 s on 16 vCPUs (AMD EPYC)."]}}